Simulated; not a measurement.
{"formula": "Cs2RbAmF6", "space_group": "R-3m", "property": "relaxed structure and formation energy", "method": {"name": "r²SCAN", "program": "dft", "known_error": "On compounds of Pa to Cm in our tests, with or without rVV10, it missed over 50 measured formation enthalpies by 0.07 to 0.08 eV per atom and 147 volumes by 2.2% on average."}, "notes": ["DFT took every step of the relaxation. No distortion of lower symmetry was looked for, except any that an order of spins or orbitals brings, so the crystal may be unstable against one.", "The values with spin–orbit coupling rest on a further run, with no atom moved and the spins started along c. All the others leave it out. With Pa to Cm we haven't tested the coupling's effect on the formation energy against measurement, and it can differ much between functionals and between programs.", "The hull is built from a list of measured and predicted phases of these elements, in the same method. Most of those were relaxed by a learned potential and then loosely by DFT, which in a few left the potential's cell as it was.", "In our tests the cohesive energies of Th to Cm missed by up to 1 eV per atom.", "The density takes Am's mass number as 243.", "Nearly all the compounds of Am from which the hull is built are copies of like elements' compounds, so a missing competing phase is likelier than usual.", "A partly filled 5f shell has several states in r²SCAN, and a calculation can end in one that is up to 0.1 eV per atom above the lowest, with another gap and another ranking of the magnetic orders. An order of the 5f electrons can distort a crystal far more here than it really does: in our tests it strained a cubic one by 3.5%. In our tests against measurement, r²SCAN bound trivalent americium too weakly, by about 0.8 eV for each Am atom, and tetravalent by 0.4. So it can make americium divalent where it really isn't.", "The moments on americium are the spins alone, without the orbital moment. In trivalent americium, the usual kind, the orbital moment cancels the spin, so americium may really have no moment.", "Americium has no stable isotope, so this crystal is radioactive.", "With spin–orbit coupling a gap in r²SCAN is usually too narrow, so it needn't be nearer the real one than the gap without.", "r²SCAN can choose the wrong magnetic order, or give one to a crystal that really has none."], "caution": "Some of these results are doubtful; see the notes after them.", "values": {"formation_energy_eV_per_atom": -3.336, "energy_above_hull_meV_per_atom": 35, "cohesive_energy_eV_per_atom": 4.3, "band_gap_eV": 0.93, "gap_is_direct": false, "least_direct_gap_eV": 0.94, "density_g_per_cm3": 4.82, "volume_Å3_per_atom": 24.39, "magnetic_order": "ferromagnetic", "kind_of_order_is_decided_in_this_method": false, "net_moment_μB_per_formula_unit": 6.0, "formation_energy_with_spin_orbit_eV_per_atom": -3.35, "band_gap_with_spin_orbit_eV": 0.67, "dimensions_of_bonding": 3, "is_polar": false, "nearest_neighbours_Å": {"Am–F": 2.27, "Rb–F": 2.71, "Cs–F": 3.06}, "neighbours": {"Cs": "9 F (3 at 3.06 and 6 at 3.42 Å)", "Rb": "6 F at 2.71 Å [RbF₆ octahedron, angles 80 to 100°]", "Am": "6 F at 2.27 Å [AmF₆ octahedron, angles 85 to 95°]", "F": "1 Am at 2.27 Å, 1 Rb at 2.71 Å and 3 Cs (1 at 3.06 and 2 at 3.42 Å)"}, "lowest_mixture_of_other_formulas": [{"formula": "Cs2AmF5", "space_group": "Pnma", "share_of_atoms": 0.4, "formation_energy_eV_per_atom": -3.495, "structure_is_by_analogy": true}, {"formula": "Rb2AmF5", "space_group": "Pnma", "share_of_atoms": 0.4, "formation_energy_eV_per_atom": -3.503, "structure_is_by_analogy": true}, {"formula": "CsF", "space_group": "Fm-3m", "share_of_atoms": 0.2, "formation_energy_eV_per_atom": -2.856, "structure_is_from": "the Materials Project"}], "energy_above_that_mixture_meV_per_atom": 35}, "structure": {"cell": {"a": 6.833, "c": 18.097}, "sites": [["Cs", "6c", 0, 0, 0.2281], ["Rb", "3a", 0, 0, 0], ["Am", "3b", 0, 0, 0.5], ["F", "18h", 0.1633, 0.8367, 0.5662]], "relaxed_in": "r²SCAN", "before_relaxation": {"source": "a guess, made by putting other elements into another crystal's structure, with its cell estimated from like compounds, by learned potentials and a fit to DFT's volumes", "left_out_as_compressed": true, "compared_with": "the relaxed cell, which is over 3% larger"}}, "notes_on_the_results": {"notes": ["The lowest orders that were compared lie within 1 meV per magnetic atom of each other, so in this method the crystal would order only below about 10 K, if at all, unless other pairs of spins couple more strongly.", "The crystal's relaxation began in space group Fm-3m with 10 atoms in the primitive cell, and didn't keep that symmetry.", "The formation energy is relative to bcc Cs, bcc Rb, distorted double hcp Am (antiferromagnetic in r²SCAN, unlike the real metal) and F₂ molecules.", "Another structure of this formula, one built by analogy with a form of Cs₂RbYF₆, in space group Fm-3m, lies 9 meV per atom above the crystal.", "The magnetic order is undecided, since the lowest states are too close to rank with confidence.", "The starting structure's symmetry leaves electrons in a partly filled degenerate level, so strains that split it were tried too, and led to this state.", "Spin–orbit coupling, which the search of orders leaves out, splits an f shell's levels by itself, so the real crystal may gain nothing by distorting.", "The band gap is indirect, from Γ to the zone-boundary point k = (0, 0, 1.5). Both edges of the gap belong to the majority spin. The least direct gap within one spin lies at the zone-boundary point k = (0, 0, 1.5). r²SCAN puts the filled 5f levels of americium too high and the empty ones too low, so the real gap may be much wider than r²SCAN's, as it was by 1.5 to 2 eV in our tests of three dioxides. Here k is in the reciprocal axes of the conventional cell."]}, "run_times": {"relaxation_and_ground_state": ["r²SCAN single point, 14 runs (spin-polarised): from 15 s (10 atoms, 5×5×5 k-mesh, light settings) to 92 s (10 atoms, 200 k-points) on 4 vCPUs (Intel Xeon), summing to 9.2 min.", "r²SCAN single point, 5 runs (20 atoms, spin-polarised): from 17 s (54 k-points, light settings) to 2.0 min (245 k-points) on 16 vCPUs (Intel Xeon), summing to 4.3 min.", "r²SCAN relaxation, 4 runs (spin-polarised): from 24 s (10 atoms, 108 k-points, 2 steps) to 1.8 min (20 atoms, 96 k-points, 4 steps) on 16 vCPUs (Intel Xeon), summing to 4.4 min.", "r²SCAN single point with band energies, 2 runs (10 atoms, 200 k-points, spin-polarised): 24 s (bands at 36 k-points) and 25 s (bands at 65 k-points) on 16 vCPUs (Intel Xeon).", "r²SCAN single point with band energies (10 atoms, 4×4×4 k-mesh, bands at 13 k-points, spin-polarised): 46 s on 4 vCPUs (Intel Xeon).", "r²SCAN+SOC single point with band energies, 2 runs (10 atoms, 4×4×4 k-mesh): 54 s (bands at 13 k-points) and 2.4 min (with a search for the band edges over many further k-points) on 16 vCPUs (Intel Xeon).", "Together these used 4.1 vCPU-hours."]}}